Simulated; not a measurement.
{"formula": "AuAsTe2", "space_group": "P2", "property": "refractive index and optical absorption", "method": {"name": "r²SCAN+rVV10 by independent particles, moved to HSE06's gap, without excitons, local fields, phonons or spin–orbit coupling", "program": "dft", "known_error": "In our tests on 54 crystals with direct gaps over 1.2 eV, it missed the refractive index measured below the gap by 3% on average, while Abbe numbers were about a quarter too high, and absorption near the edge was often only half the measured."}, "notes": ["Local fields would lower the index and the absorption most for light polarised perpendicular to its layers. In our tests on four layered semiconductors, that index less the one within the layers was 0.2 to 0.6 too high, so a large birefringence may be half the real one, and a small one many times too small or of the wrong sign. If p, d or f levels of Au and Te form a band edge, spin–orbit coupling mixes them, which can shrink the spread between polarisations.", "Coordinates of k are in the reciprocal axes of the conventional cell.", "The remaining notes are on the crystal's structure and ground state.", "Without spin–orbit coupling, a narrow gap in r²SCAN+rVV10 of a compound of Sb, Te, Hg or Tl can be too wide as well as too narrow."], "values": {"refractive_index_at_long_wavelengths": 4.16, "electronic_permittivity": 17.3, "refractive_index_at_589_nm": 4.93, "refractive_index_at_589_nm_by_polarisation": {"perpendicular to the bc plane": 4.39, "along b": 5.09, "along c": 5.63}, "birefringence_at_long_wavelengths": 1.028, "birefringence_at_589_nm": 1.24, "abbe_number": null, "onset_of_direct_absorption_at_1_per_μm_eV": 1.11, "onset_above_band_gap_eV": 0.21, "onset_of_direct_absorption_at_10_per_μm_eV": 1.51, "direct_absorption_at_589_nm_per_μm": 37, "efficiency_of_an_ideal_solar_cell_0.5_μm_thick_by_direct_absorption_percent": 24.6}, "structure": {"cell": {"a": 7.119, "b": 4.428, "c": 7.707, "beta": 97.41}, "sites": [["Au", "2e", 0.2164, 0, 0.5049], ["As", "1a", 0, 0.8527, 0], ["As", "1c", 0.5, 0.1253, 0], ["Te", "2e", 0.1893, 0.2677, 0.2075], ["Te", "2e", 0.3081, 0.7173, 0.7943]], "relaxed_in": "r²SCAN+rVV10", "starting_structure": "a calculated one from the Alexandria database"}, "ground_state": {"method": "r²SCAN+rVV10", "program": "dft", "energy_above_hull_meV_per_atom": 123, "magnetic_order": "none"}, "notes_on_the_results": {"notes": ["Every transition is moved up by 0.33 eV, which makes the least direct gap 1.11 eV, as in HSE06. The band gap in HSE06 is 0.90 eV, and without phonons nothing is absorbed between the two.", "The transition across r²SCAN+rVV10's least direct gap, at the zone-boundary point k = (0, 0.5, 0), is allowed: its Kane energy 2|p|²/m is 4.19 eV, as a mean over polarisations.", "Some polarisation reaches 1 per μm at 1.11 eV, and at 1.51 eV all of them do, a spread of 0.41 eV. The first polarisation lies along a and the last perpendicular to the ab plane, 88° apart.", "Up to 8 eV, the mean ε₂, smoothed by 0.1 eV, has peaks of 19 at 1.8 eV and 23 at 2.9 eV.", "Light of 589 nm lies above the direct gap, so the index there is the real part of a complex one, which we haven't tested and which can change fast with the wavelength. The mean index doesn't rise from 656 nm to 486, where it is 4.41 and 4.36, so it has no Abbe number.", "Sunlight (AM1.5G) offers 52.1 mA/cm² above the band gap of 0.90 eV, of which a film 500 nm thick on a mirror, with no reflection at its front, absorbs 43.8 by direct transitions. With only the radiative loss of a perfect absorber with that gap, a film's efficiency would be 24.6%.", "The onsets share the error of HSE06's gap. In our tests on 27 semiconductors to which it gave under 1 eV, HSE06 missed the measured gap by 0.2 eV on average."]}, "run_times": {"this_property": ["HSE06 single point with band energies (8 atoms, 64 k-points, bands at 4 k-points): 36 s on 16 vCPUs (AMD EPYC).", "r²SCAN+rVV10 single point with independent-particle optics (8 atoms, 144 k-points, 72-point k-mesh for the optics, 109 bands, k·p interpolation between the k-points): 79 s on 4 vCPUs (AMD EPYC).", "r²SCAN+rVV10 single point with independent-particle optics (8 atoms, 144 k-points, 1 k-point for the optics, 14 empty bands): 57 s on 4 vCPUs (AMD EPYC).", "Together these used 19 vCPU-minutes."]}}